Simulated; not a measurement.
{"formula": "K2HfSb2O6", "space_group": "P-3m1", "property": "effective masses", "method": {"name": "r²SCAN+rVV10 without spin–orbit coupling or phonons, as the bare bands' conductivity masses, averaged over each edge's carriers at 300 K", "program": "The DFT code and BoltzTraP2 26.3.1", "known_error": "In our tests against HSE06 with spin–orbit coupling, r²SCAN's mean masses were 8% off for the electrons of 12 semiconductors and 13% off for the holes of nine, which were mostly too light."}, "notes": ["A carrier's mass is the harmonic mean over directions.", "The distance to the next band is the least at one k-point, among the states within 0.1 eV of the edge.", "The remaining notes are on the crystal's structure and ground state.", "The gap in r²SCAN+rVV10 is typically 20 to 30% too narrow, by our tests."], "structure": {"cell": {"a": 5.805, "c": 7.006}, "sites": [["K", "2d", "1/3", "2/3", 0.1602], ["Hf", "1a", 0, 0, 0], ["Sb", "2d", "1/3", "2/3", 0.6872], ["O", "6i", 0.1697, 0.8303, 0.8317]], "relaxed_in": "r²SCAN+rVV10", "starting_structure": "a calculated one from the Alexandria database"}, "values": {"electron_mass_mₑ": 0.82, "electron_masses_by_direction_mₑ": {"in the ab plane": 0.8, "along c": 0.86}, "electron_density_of_states_mass_mₑ": 1.2, "effective_density_of_conduction_states_at_300_K_per_cm3": 3.4e+19, "conduction_bottom_at": "K", "distance_to_the_next_conduction_band_eV": 0.85, "hole_mass_mₑ": 1.4, "hole_masses_by_direction_mₑ": {"in the ab plane": 1.6, "along c": 1.2}, "hole_density_of_states_mass_mₑ": 1.4, "effective_density_of_valence_states_at_300_K_per_cm3": 4.1e+19, "valence_top_at": "Γ", "distance_to_the_next_valence_band_eV": 0.48}, "ground_state": {"method": "r²SCAN+rVV10", "program": "dft", "energy_above_hull_meV_per_atom": 46, "magnetic_order": "none"}, "notes_on_the_results": {"notes": ["The remaining notes are on the crystal's structure and ground state.", "The crystal's relaxation began in space group C2/m with 11 atoms in the primitive cell, and ended within 0.03 Å of the higher symmetry of space group P-3m1."]}, "run_times": {"this_property": ["r²SCAN+rVV10 single point with band energies, 5 runs (11 atoms, 48 k-points): from 11 s (bands at 69 k-points) to 17 s (bands at 320 k-points) on 16 vCPUs (Intel Xeon), summing to 74 s.", "BoltzTraP2, band interpolation and Boltzmann transport (11 atoms, 2 bands, 595 irreducible k-points): 8 s on 4 vCPUs (AMD EPYC).", "Together these used 20 vCPU-minutes."]}}